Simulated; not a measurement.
{"formula": "Cu3NiS4", "space_group": "I-42m", "property": "relaxed structure and formation energy", "method": {"name": "r²SCAN", "program": "dft", "known_error": "On magnetic metals in our tests, it missed measured formation enthalpies by 0.08 eV per atom and volumes by 2% on average. Its competing phases and elements may have used any of our builds. Put on one zero, their energies agreed within 0.13 meV per atom in nine of ten, but about one magnetic run in fifty ended in another state."}, "notes": ["A learned potential took the relaxation's first steps, and DFT finished it. No distortion of lower symmetry was looked for, except any that an order of spins or orbitals brings, so the crystal may be unstable against one.", "The hull is built from a list of measured and predicted phases of these elements, in the same method. Most of those were relaxed by a learned potential and then loosely by DFT, which in a few left the potential's cell as it was.", "In our tests the cohesive energies of 22 transition metals missed by 0.4 eV per atom on average, and a compound carries its elements' errors in proportion.", "The states at the Fermi level are averaged over about 0.1 eV.", "A label such as Cu1 counts that element's sites, in the structure's order.", "The formation energy is relative to fcc Cu, ferromagnetic fcc Ni and orthorhombic S₈.", "Our list of phases has no other structure of this formula, so none was compared.", "Without a U, r²SCAN can turn an insulating sulfide or selenide with moments into a metal, as r²SCAN did GaV₄S₈ in our tests, though most such metals had no gap in HSE06 either.", "r²SCAN can give a metal moments that are too large, or that the real one lacks, and can choose the wrong order."], "caution": "Some of these results are doubtful; see the notes after them.", "values": {"formation_energy_eV_per_atom": -0.325, "energy_above_hull_meV_per_atom": 21, "cohesive_energy_eV_per_atom": 3.84, "band_gap_eV": 0.0, "states_at_fermi_level_per_eV_per_atom": 0.73, "unenhanced_sommerfeld_coefficient_mJ_per_K2_per_mol_of_atoms": 1.72, "density_g_per_cm3": 4.59, "volume_Å3_per_atom": 17.06, "magnetic_order": "ferromagnetic", "kind_of_order_is_decided_in_this_method": false, "net_moment_μB_per_formula_unit": 1.56, "dimensions_of_bonding": 3, "is_polar": false, "nearest_neighbours_Å": {"Ni–S": 2.18, "Cu–S": 2.25}, "neighbours": {"Cu1": "4 S at 2.25 Å [CuS₄ tetrahedron]", "Cu2": "4 S at 2.25 Å [CuS₄ tetrahedron]", "Ni": "4 S at 2.18 Å [NiS₄ tetrahedron]", "S": "1 Ni at 2.18 Å and 3 Cu at 2.25 Å"}, "shortest_distances_of_other_pairs_Å": {"Cu–Cu": 3.63, "Cu–Ni": 3.63}, "lowest_mixture_of_other_formulas": [{"formula": "CuNi2S4", "space_group": "Fd-3m", "share_of_atoms": 0.438, "formation_energy_eV_per_atom": -0.431, "structure_is_by_analogy": true}, {"formula": "Cu3S2", "space_group": "P-42_1m", "share_of_atoms": 0.312, "formation_energy_eV_per_atom": -0.267, "structure_is_by_analogy": true}, {"formula": "CuS", "space_group": "R-3m", "share_of_atoms": 0.25, "formation_energy_eV_per_atom": -0.293, "structure_is_from": "our own calculations"}], "energy_above_that_mixture_meV_per_atom": 21}, "structure": {"cell": {"a": 5.167, "c": 10.228}, "sites": [["Cu", "2a", 0, 0, 0], ["Cu", "4d", 0, 0.5, 0.25], ["Ni", "2b", 0, 0, 0.5], ["S", "8i", 0.2443, 0.2443, 0.3776]], "relaxed_in": "r²SCAN", "before_relaxation": {"source": "a calculated one from the Alexandria database", "space_group": "I-42m", "cell": {"a": 5.189, "c": 10.288}, "sites": [["Cu", "2a", 0, 0, 0], ["Cu", "4d", 0, 0.5, 0.25], ["Ni", "2b", 0, 0, 0.5], ["S", "8i", 0.2421, 0.2421, 0.3784]]}}, "notes_on_the_results": {"notes": ["Through its 4 S, each Cu shares corners with 8 Cu (Cu–S–Cu 108 to 109°) and 4 Ni. Through its 4 S, Ni shares corners with 12 Cu.", "The CuS in the mixture lies 8 meV per atom below a measured form, which is in space group P6_3/mmc (COD 9009723).", "The relaxed crystal is itself among the listed phases, one built by analogy.", "The magnetic order is undecided, since the lowest states are too close to rank with confidence."]}, "run_times": {"relaxation_and_ground_state": ["The learned potential PET-OMat, first guess at the structure, which DFT may not use (8 atoms): 10 s on 4 vCPUs (AMD EPYC).", "r²SCAN single point, 12 runs (8 atoms): from 12 s (400 k-points, light settings) to 44 s (800 k-points, spin-polarised) on 4 vCPUs (AMD EPYC), summing to 4.6 min.", "r²SCAN single point, 11 runs (spin-polarised): from 12 s (16 atoms, 196 k-points, light settings) to 3.5 min (32 atoms, 256 k-points) on 16 vCPUs (AMD EPYC), summing to 9.9 min.", "r²SCAN relaxation, 7 runs (spin-polarised): from 17 s (8 atoms, 288 k-points, 5 steps) to 2.1 min (32 atoms, 72 k-points, 5 steps) on 16 vCPUs (AMD EPYC), summing to 7.4 min.", "r²SCAN single point with band energies (8 atoms, 768 k-points, bands at 266 k-points, spin-polarised): 38 s on 16 vCPUs (AMD EPYC).", "Together these used 5.1 vCPU-hours."]}}